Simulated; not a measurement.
{"formula": "ZrTiCoIr", "space_group": "F-43m", "property": "Mössbauer parameters", "of": {"nucleus": "193Ir"}, "method": {"name": "r²SCAN", "program": "dft", "known_error": "In our tests its isomer shifts missed 7 measured ones by 0.12 mm/s on average, of a range of 2.5, but none was in an alloy."}, "notes": ["The parameters are for atoms at rest. They are calculated with harder PAW data than usual. Velocities are for the γ ray of 73 keV.", "The hyperfine field rests on the calculated magnetic order, leaves out its orbital and dipolar parts, which can be as large, and isn't given as a value. It has hardly been tested at this nucleus, and may be several times off.", "The isomer shift is against Ir metal, from the density at the nucleus by a straight line that is fitted to the measured shifts of 7 sites. So few sites make the known error itself unsure, and five of them are complex ions, which we calculated in salts of our own choice.", "The values leave out spin–orbit coupling.", "The remaining notes are on the crystal's structure and ground state.", "r²SCAN puts the magnetic metals Cr, Fe and Co too low in energy beside many of their compounds, so one that has been made can seem unstable, most of all where that element is among its competing phases.", "r²SCAN can give a metal moments that are too large, or that the real one lacks, and can choose the wrong order."], "values": {"sites": {"Ir": {"isomer_shift_mm_per_s": 2.15, "quadrupole_splitting_mm_per_s": 0, "contact_hyperfine_field_T": null}}}, "structure": {"cell": {"a": 6.329}, "sites": [["Zr", "4a", 0, 0, 0], ["Ti", "4b", 0.5, 0.5, 0.5], ["Co", "4c", 0.25, 0.25, 0.25], ["Ir", "4d", 0.75, 0.75, 0.75]], "relaxed_in": "r²SCAN", "starting_structure": "a calculated one from the Alexandria database"}, "ground_state": {"method": "r²SCAN", "program": "dft", "energy_above_hull_meV_per_atom": 48, "magnetic_order": "ferromagnetic"}, "notes_on_the_results": {"notes": ["At Ir the calculation gives a contact hyperfine field of +103.8 T, counted as positive along the crystal's net spin moment.", "By Löwdin's projections, Ir's d orbitals hold 7.96 electrons. These counts move charge from anions to cations, so they compare only between sites with like neighbours, and to about 0.03 electron."]}, "run_times": {"this_property": ["r²SCAN single point with electric field gradients (4 atoms, 25×25×25 k-mesh, spin-polarised, 800 eV cutoff): 90 s on 16 vCPUs (Intel Xeon).", "r²SCAN single point with electric field gradients (4 atoms, 18×18×18 k-mesh, spin-polarised, 800 eV cutoff): 91 s on 4 vCPUs (AMD EPYC).", "r²SCAN single point (4 atoms, 3,456 k-points, spin-polarised): 36 s on 4 vCPUs (AMD EPYC).", "Together these used 32 vCPU-minutes."]}}